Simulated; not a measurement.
{"reaction": "SbCl3(PH3) → SbCl3 + PH3", "what": "Loss of PH3 from trichloro(phosphine)antimony as a neutral molecule, in the gas", "ligands": {"PH3": "phosphine"}, "about": "Each species is calculated as one uncharged molecule in vacuum, in its lowest form found, whatever its form in a real solid, liquid or vapour. Molecules are chosen to fill series, and some have never been made.", "series": ["Loss of PH3 from MCl3(PH3) as a neutral molecule, in the gas", "Loss of L from SbCl3L as a neutral molecule, in the gas"], "method": {"program": "The DFT code, in Gaussian basis sets, with all electrons and scalar relativity (X2C).", "structures": "Shapes, conformers and spins were searched with the learned potential OrbMol-v2. The lowest few of each spin were then relaxed in PBE0-D3(BJ), which also gave the harmonic vibrations. That used x2c-TZVPPall on C and H, and the energies' basis on other atoms.", "energies": "Single points on those structures, each with a search for lower electronic states, in x2c-TZVPPall (quadruple zeta from K on) with added diffuse functions, and with no counterpoise correction. Open shells are unrestricted, and so is a singlet where that lowers it. Each species has the spin that is lowest in ωB97M-V, which is the main method. ωB97M(2) is a double hybrid.", "CCSD(T)": "On restricted Hartree–Fock orbitals, in x2c-TZVPPall, plus MP2's change on going to x2c-QZVPPall with added diffuse functions. Hf to Hg instead have cc-pwCVTZ-PP and cc-pwCVQZ-PP, with core potentials. The valence is correlated, with any shells just under it, and the rest is frozen. It isn't extrapolated to a complete basis.", "thermal_terms": "An ideal gas at 1 bar, of rigid rotors with PBE0-D3(BJ)'s unscaled harmonic vibrations. The entropy of modes under about 100 cm⁻¹ is damped by Grimme's formula. Only one conformer counts, so entropies and free energies of floppy molecules are rough. All the methods share these terms, and the spin–orbit shift.", "charges_and_bond_orders": "Intrinsic charges and spin populations come from the DFT code's own form of intrinsic atomic orbitals, and bond orders are Wiberg–Mayer indices in similar orbitals.", "spin_orbit_coupling": "Its shift is that of self-consistent two-component PBE0, in a triple-zeta basis with spin–orbit core potentials on heavy atoms. A light degenerate radical has its first-order lowering instead, and a free F, Cl or Br atom has its hydride's shift plus that lowering (an atom's from the DFT code's built-in PBE atom)."}, "check_against_measurements": "This reaction counts as unchecked, as the check had too few cases like it. On 25 measured binding enthalpies of neutral ligands (mostly CO on transition metals, and amines and ethers on group 13), ωB97M-V is off by a mean of 13 kJ/mol (12%), and misses the marks that were set beforehand.", "check_of_the_search": "Of 139 random reactions that were searched again, with 2.5 times the effort and other random starts, 0 of 263 species and 2 of 32 saddles came out over 4 kJ/mol lower. The largest fall in a barrier was 41 kJ/mol (13%). The reaction enthalpies moved by a mean of 0.1 kJ/mol (0.04%). That leaves out 1 whose repeat hadn't ended.", "products_less_reactants": {"enthalpy_at_298_K_kJ_per_mol": {"ωB97M-V": 14.3, "PBE0-D3(BJ)": 19.3, "r²SCAN-D4": 15.1, "ωB97M(2)": 13.4, "CCSD(T)": 13.0}, "agreement": "The 5 values agree on its sign. They span 6 kJ/mol, or 44% of ωB97M-V's.", "its_parts_kJ_per_mol": {"ωB97M-V electronic energy": 20.0, "spin–orbit shift": -0.1, "PBE0-D3(BJ) zero-point energy": -4.0, "heating to 298 K": -1.6}, "PBE0-D3(BJ)_entropy_at_298_K_J_per_mol_K": 114, "ωB97M-V_Gibbs_energy_at_1_bar_kJ_per_mol": {"298 K": -20, "500 K": -45, "700 K": -70}, "D3(BJ)_dispersion's_part_of_PBE0's_value_kJ_per_mol": 10.4}, "the_broken_bond_in_PBE0-D3(BJ)": {"ligand": "PH3", "binds": "not bonded to the centre", "distances_Å": {"Sb–P": 3.31}, "bond_order": 0.14, "ligand's_intrinsic_charge_e": 0.08, "ligand's_Bader_charge_e": 0.06, "electronic_energy_to_part_the_unrelaxed_fragments_kJ_per_mol": 27, "their_relaxation_afterwards_kJ_per_mol": {"the rest": -1, "the ligand": -1}}, "ceilings_on_the_rate": {"method": "A rough ceiling, as no path was searched: the equilibrium constant, times the rate at which the two products would rejoin if every collision of hard spheres 5 Å across did so, and at most kT/h. A barrier to rejoining, a change of spin or the need to line up makes the real rate lower, perhaps by powers of ten. It's the forward rate alone, in the high-pressure limit, so a small molecule at a reactor's pressure can be far slower, and a surface far faster. The rates aren't checked against measurements, and an error of 10 kJ/mol changes one 8-fold at 300 °C. The methods share their entropies, whose error can be tenfold too, and isn't in the spread.", "200 °C": "In every method it's at the cap that kT/h sets, 10^13.0 per s, so the energies don't limit it.", "300 °C": "In every method it's at the cap that kT/h sets, 10^13.1 per s, so the energies don't limit it.", "400 °C": "In every method it's at the cap that kT/h sets, 10^13.1 per s, so the energies don't limit it."}, "species": [{"species": "SbCl3(PH3)", "name": "trichloro(phosphine)antimony", "formula": "H3Cl3PSb", "spin": "singlet", "starts_relaxed": {"by the learned potential": 32, "by DFT, until clearly higher": 5}, "in_PBE0-D3(BJ)": {"bonds_to_the_centre": [{"ligand": "Cl", "count": 2, "distances_Å": {"Sb–Cl": 2.357}, "bond_order": 0.81, "relaxed_force_constant_N_per_m": 192, "ligand's_intrinsic_charge_e": -0.39}, {"ligand": "Cl", "count": 1, "distances_Å": {"Sb–Cl": 2.346}, "bond_order": 0.84, "relaxed_force_constant_N_per_m": 199, "ligand's_intrinsic_charge_e": -0.37}, {"ligand": "PH3", "count": 1, "binds": "not bonded to the centre", "distances_Å": {"Sb–P": 3.31}, "bond_order": 0.14, "ligand's_intrinsic_charge_e": 0.08}], "angles_degrees": {"Cl–Sb–Cl": [95, 98]}, "centre's_charge_e": {"intrinsic": 1.06, "Bader": 1.6}, "dipole_moment_D": 4.09, "highest_filled_level_eV": -7.98, "orbital_gap_eV": 6.15, "zero_point_energy_kJ_per_mol": 75.7, "entropy_at_298_K_J_per_mol_K": 435, "strongest_harmonic_infrared_bands_[cm⁻¹,km/mol]": [[347, 187], [371, 28], [980, 92], [2428, 50], [2443, 23]], "atoms_Å": "Sb 0.000 0.000 0.000; Cl -1.628 -1.693 -0.203; Cl -1.351 1.713 -0.861; Cl -0.387 0.405 2.280; P 1.771 2.719 0.655; H 2.750 2.822 1.672; H 2.374 3.662 -0.211; H 0.860 3.625 1.241"}}, {"species": "SbCl3", "name": "antimony trichloride", "formula": "Cl3Sb", "spin": "singlet", "starts_relaxed": {"by the learned potential": 16, "by DFT, until clearly higher": 3}, "in_PBE0-D3(BJ)": {"bonds_to_the_centre": [{"ligand": "Cl", "count": 3, "distances_Å": {"Sb–Cl": 2.334}, "bond_order": 0.87, "relaxed_force_constant_N_per_m": 217, "ligand's_intrinsic_charge_e": -0.36}], "angles_degrees": {"Cl–Sb–Cl": [97]}, "centre's_charge_e": {"intrinsic": 1.07, "Bader": 1.61}, "dipole_moment_D": 2.52, "highest_filled_level_eV": -8.58, "orbital_gap_eV": 6.59, "zero_point_energy_kJ_per_mol": 8.9, "entropy_at_298_K_J_per_mol_K": 338, "strongest_harmonic_infrared_bands_[cm⁻¹,km/mol]": [[120, 2], [149, 4], [361, 160], [384, 23]], "atoms_Å": "Sb 0.000 0.000 0.000; Cl -1.268 1.504 1.255; Cl 0.190 1.301 -1.928; Cl 2.081 0.519 0.920"}}, {"species": "PH3", "name": "phosphine", "formula": "H3P", "smiles": "P", "spin": "singlet"}], "notes_on_the_results": {"remarks": ["In the lowest form found, PH3 is only loosely held, over 1.3 times the sum of the covalent radii from the centre."]}, "run_times": ["search over shapes, conformers and spins, with the learned potential OrbMol-v2, 3 runs (4 to 8 atoms): 8 to 44 s each on 4 vCPUs (AMD EPYC, Intel Xeon).", "PBE0-D3(BJ) relaxations and vibrations, in the DFT code, 3 runs (4 to 8 atoms): 8 to 537 s each on 4 vCPUs (AMD EPYC).", "single points in four functionals, with PBE0's charges and bond orders, in the DFT code, 3 runs (4 to 8 atoms): 8 to 100 s each on 4 vCPUs (AMD EPYC).", "PBE0 single points without and with spin–orbit coupling, in the DFT code, 3 runs (4 to 8 atoms): 3 to 15 s each on 4 vCPUs (AMD EPYC).", "CCSD(T) in a triple-zeta basis, and MP2 in a quadruple-zeta one, in the DFT code (8 atoms): 43 s on 16 vCPUs (AMD EPYC).", "CCSD(T) in a triple-zeta basis, and MP2 in a quadruple-zeta one, in the DFT code (4 atoms): 18 s on 8 vCPUs (AMD EPYC).", "CCSD(T) in a triple-zeta basis, and MP2 in a quadruple-zeta one, in the DFT code (4 atoms): 4 s on 4 vCPUs (AMD EPYC).", "PBE0-D3(BJ) single points of the two unrelaxed fragments, in the DFT code (4 atoms): 10 s on 4 vCPUs (AMD EPYC)."]}